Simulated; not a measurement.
{"formula": "La5Sc4Pt4", "space_group": "I4/m", "property": "orbital make-up of the electronic states", "method": {"name": "r²SCAN, with Löwdin's projections of the states", "program": "our DFT code", "known_error": "In our tests on 61 crystals, our DFT code and VASP agreed within 0.05 eV on a centre and 1 point on a share nine times in ten, but another choice of orbitals often changes a share by 10 to 60% of itself, and typically moves a centre by 0.1 eV, or by 0.3 for an early metal's d and 0.7 for a metal's p."}, "notes": ["Our DFT code projects the states on free atoms' orbitals, made orthogonal by Löwdin's method, and our own script averages over energy, so counts and shares are approximate.", "A shell's centre is the mean energy of the middle 80% of its filled states, over all its element's atoms, and its marks are the means around their 10% and 90% points. Its count includes its share of the bonds, so a formally empty shell has one too.", "Energies are from the Fermi level, and states are counted down to −12 eV, or −17 for La 5d and Sc 3d. A shell may have gaps between its marks, so its centre is a mean and needn't be a level. Weight in a distant band can pull a mark far out, and the centre too.", "Densities of states are of both spins, and are converged to about 5%, except beside narrow peaks and in dips. Those at the Fermi level are averaged over about 0.1 eV, so beside a steep edge they take in its tail.", "The rest of the states lies in shells that aren't named, such as most elements' outer s, or in no orbital, as between the atoms. Most metals' empty p shells aren't projected on, so their neighbours' counts and shares take in part of that weight.", "The d shells of La and Sc are wide enough to take in part of the neighbours' states, so their weight in the filled states and at the Fermi level can be too high.", "The f shell of La is empty in the free atom, so its count is mixed in from other states, and its weight in the filled states and at the Fermi level depends much on the projection.", "These states are calculated without spin–orbit coupling, which would split Pt 5d.", "The remaining notes are on the crystal's structure and ground state.", "r²SCAN can give a metal moments that are too large, or that the real one lacks, and can choose the wrong order."], "caution": "The crystal's structure or ground state is in some doubt; see the notes after the results.", "values": {"filled_shells": {"La 5d": {"electrons_per_atom": 2.2, "centre_eV": -1.71, "lower_mark_eV": -4.3, "upper_mark_eV": -0.2}, "La 4f": {"electrons_per_atom": 0.2, "centre_eV": -1.59, "lower_mark_eV": -3.8, "upper_mark_eV": -0.1}, "Sc 3d": {"electrons_per_atom": 1.8, "centre_eV": -1.77, "lower_mark_eV": -4.1, "upper_mark_eV": -0.2}, "Pt 5d": {"electrons_per_atom": 8.9, "centre_eV": -3.64, "lower_mark_eV": -4.1, "upper_mark_eV": -3.1}}, "states_at_the_fermi_level_per_eV_per_atom": 1.04, "mean_states_per_eV_per_atom_in_ranges_from_the_fermi_level": {"−1.5 to 0 eV": 0.78, "−0.3 to 0 eV": 1.11, "0 to 0.3 eV": 1.14, "0 to 1.5 eV": 1.33}, "shares_at_the_fermi_level_percent": {"La 5d": 45, "Sc 3d": 30, "La 4f": 5, "Pt 5d": 4, "the rest": 17}, "states_at_the_fermi_level_per_eV_per_atom_of_its_element": {"La 5d": 1.21, "La 4f": 0.12, "Sc 3d": 1.0, "Pt 5d": 0.13}}, "structure": {"cell": {"a": 12.995, "c": 3.977}, "sites": [["La", "2a", 0, 0, 0], ["La", "8h", 0.3051, 0.3623, 0], ["Sc", "8h", 0.1116, 0.5851, 0], ["Pt", "8h", 0.0431, 0.2563, 0]], "relaxed_in": "r²SCAN", "starting_structure": "a calculated one from the Alexandria database"}, "ground_state": {"method": "r²SCAN", "program": "our DFT code", "energy_above_hull_meV_per_atom": 105, "magnetic_order": "antiferromagnetic", "kind_of_order_is_decided_in_this_method": false}, "notes_on_the_results": {"notes": ["Within 1.5 eV of the Fermi level the density of states, per eV and atom and averaged over about 0.1 eV, is highest (1.60) at the upper end of that range. Within 1.5 eV of the Fermi level it is lowest (0.44) at −0.70 eV.", "The remaining notes are on the crystal's structure and ground state.", "Started from a learned potential's guess instead, DFT relaxes the crystal into another form, with space group I4/m and 25.62 Å³ per atom, which is 24 meV per atom lower, and which the energy above the hull doesn't count."]}, "run_times": {"this_property": ["Our DFT code, r²SCAN single point with density of states (13 atoms, 9×9×9 k-mesh, 17×17×17 k-mesh for the density of states, spin-polarised): 67 min on 16 vCPUs (Intel Xeon)."]}}